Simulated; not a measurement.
{"material": "amorphous SiO₂/largely crystalline HfO₂ with an oxide layer of 50% B and 50% Zr", "family": "dipole layers between amorphous silica and largely crystalline hafnia", "design": {"dopant": "B", "codopant": "Zr", "share": 50}, "added_cations_1e14_per_cm2": {"B": 3.63, "Zr": 3.63}, "method": "Learned potentials made this structure. NEP89 quenched the two films, and PET-MAD relaxed them, and then, with every mass set to 25 u, melted the middle of the stack at 5000 K, held it at 3200 K for 4.5 ps, cooled it to 1400 K in 9 ps and then to 100 K, and relaxed it. r²SCAN at 500 eV (PAW, Γ point, dipole correction) then relaxed it for up to 12 steps, towards 0.12 eV/Å. Atoms tagged 0 stayed where the potentials put them, and those tagged 2 moved as one body. The undoped stacks' and crystalline oxides' values were calculated beforehand in the DFT code, with the same PAW files. A threshold shift is the vacuum step of a blank, which is the same stack with a layer of HfO₂, less this stack's.", "check_against_measurements": "This method missed its check: for six elements, differences between mean shifts were 0.32 V off, where 0.25 was allowed and predicting no change gives 0.44. That supports a large change's direction, and not its size. The other quantities are unchecked. No measured shift was compared for B. No measured shift was compared for Zr.", "limits": "There is no silicon channel, gate metal or fixed charge, and the layer was put at the interface by hand. The potentials have no explicit long-range electrostatics. PET-MAD's energies favour large dipoles more than r²SCAN's do, so it probably exaggerates differences between layers. The slab's free faces can set its gap. The melt's height is fixed by an assumed volume for each oxide, which the added thickness mostly repeats.", "note": "This is one small glass. Its step scatters from glass to glass by 0.6 to 1.2 V, depending on the layer, so only the mean of many is a prediction. A state's shares are as the DFT code divides it among the atoms, and another division would give other shares.", "zero_of_the_shifts": "The blank only adds HfO₂ to HfO₂, which should shift nothing, yet its vacuum step lies 0.26 ± 0.05 V from that of the stack with no layer, for an unknown cause. So the zero of these shifts is unsure by about that much, and those from the blank were mostly more negative than the measured ones. This layer's mean shift is negative from the blank and positive from the stack with no layer, so the calculation doesn't show which way it moves a threshold.", "threshold_shift_of_all_cells_V": {"mean": -0.126, "standard_error": 0.064, "cells": 127, "mean_from_the_stack_with_no_layer": 0.138}, "r2SCAN": {"vacuum_step_hafnia_less_silica_eV": 1.09, "slab_gap_eV": 2.475, "highest_filled_state_shares": {"O": 0.96, "Si": 0.0, "Hf": 0.04, "B": 0.0, "Zr": 0.0}, "lowest_empty_state_shares": {"O": 0.34, "Si": 0.01, "Hf": 0.18, "B": 0.01, "Zr": 0.47}, "threshold_shift_V": -2.767, "largest_force_left_eV_per_angstrom": 0.124, "dopants": {"B": {"effective_coordination_number": 2.97, "oxygen_bond_angstrom": 1.379, "share_of_its_oxygens_on_Si": 0.33, "share_of_its_oxygens_on_Hf": 0.67}, "Zr": {"effective_coordination_number": 5.17, "oxygen_bond_angstrom": 2.069, "share_of_its_oxygens_on_Si": 0.18, "share_of_its_oxygens_on_Hf": 0.82}}, "Si_O_Si_bridges": 43, "oxygens_on_one_Si": 10, "O_O_bonds": 0}, "structure_from_the_learned_potentials": {"cell_angstrom": [10.5, 10.5, 29.0], "elements": "O O O O Si O O Si Si Si O O Si O O O O Si Si O O O O O Si Si O Si O O O O O Si Si Si O Si Si Si Si O O O O O O Si O O O O O O O O O O Si Si Si O O Si O O Si O O O Si O O O Hf O O Hf O O O Hf O O Hf O Hf Hf O O O O Hf Hf Hf O O O Hf Hf O O O O O O O Hf Hf Hf Hf O O Hf Hf O O O O Hf O O Hf Hf O Hf O Hf O O O Hf O O O O O O Hf O O O O O B O O O O Zr O Zr O B Zr Zr O O O O O B O O O B", "tags": "0100101111100111011011101001101010000000011100100110101000010000011011102121121212222122211211122112222222111111122211111211211212121212222212111111111111111111111111", "positions_angstrom": [[6.782, 2.084, 7.474], [8.89, 5.901, 10.227], [2.41, 1.189, 8.271], [6.141, 0.869, 5.234], [0.8, 6.264, 12.353], [6.708, 7.78, 6.503], [5.262, 7.674, 12.096], [10.471, 0.752, 11.462], [10.227, 5.121, 9.818], [6.117, 8.886, 12.752], [3.161, 3.726, 12.461], [4.824, 8.987, 5.355], [7.979, 6.825, 6.921], [5.4, 2.315, 12.0], [4.456, 6.248, 9.836], [0.896, 5.845, 10.762], [10.348, 5.186, 8.156], [2.518, 0.354, 9.679], [8.274, 7.307, 9.792], [9.706, 1.882, 7.877], [1.426, 0.742, 10.805], [0.437, 4.898, 13.219], [6.747, 7.122, 10.187], [5.014, 4.557, 7.671], [5.33, 0.932, 11.047], [10.426, 5.354, 6.541], [1.465, 5.712, 6.089], [4.407, 4.816, 15.03], [2.228, 9.323, 9.254], [2.702, 5.34, 8.367], [9.925, 3.695, 10.615], [10.083, 3.88, 5.984], [10.462, 2.161, 12.326], [9.359, 0.531, 8.711], [7.016, 2.098, 5.861], [4.957, 0.007, 5.962], [5.346, 5.989, 5.413], [6.513, 0.741, 8.331], [1.21, 9.049, 7.995], [5.143, 7.518, 6.022], [9.977, 2.309, 6.33], [8.964, 8.527, 10.59], [10.081, 9.987, 12.404], [4.057, 6.172, 14.217], [9.336, 6.486, 6.045], [7.905, 10.429, 8.35], [3.879, 0.548, 10.512], [2.366, 6.455, 7.24], [0.948, 1.643, 5.995], [6.038, 10.251, 11.845], [6.218, 1.301, 9.788], [7.331, 5.355, 7.11], [10.06, 7.301, 12.638], [8.602, 1.874, 5.521], [4.162, 3.655, 10.037], [1.222, 7.476, 7.785], [6.362, 3.542, 5.461], [3.753, 7.246, 6.886], [2.174, 0.802, 6.675], [5.515, 6.505, 11.017], [5.979, 4.816, 6.391], [10.334, 9.829, 8.27], [5.356, 10.391, 7.56], [4.13, 4.898, 8.988], [1.809, 9.721, 6.647], [2.154, 6.839, 15.464], [4.539, 3.756, 11.634], [3.577, 0.885, 5.855], [9.377, 0.887, 10.287], [5.57, 5.031, 11.752], [9.21, 8.616, 12.193], [8.545, 7.534, 8.24], [7.615, 5.582, 21.939], [5.078, 3.883, 19.356], [2.363, 6.701, 22.236], [2.278, 7.035, 20.164], [1.17, 7.096, 17.833], [9.365, 1.449, 22.237], [5.138, 5.033, 16.459], [7.613, 8.108, 21.747], [7.637, 6.194, 17.979], [4.113, 4.117, 23.336], [4.105, 2.86, 21.753], [5.863, 8.073, 23.699], [2.363, 1.452, 22.237], [9.509, 0.997, 20.003], [5.865, 6.699, 22.231], [4.112, 9.366, 23.334], [2.366, 5.267, 23.766], [2.854, 4.176, 15.316], [8.018, 0.83, 14.405], [0.61, 8.107, 21.75], [7.664, 7.755, 19.535], [9.377, 1.504, 16.02], [3.189, 3.183, 18.935], [5.866, 5.265, 23.759], [0.611, 2.858, 21.755], [5.905, 6.829, 20.045], [6.749, 10.054, 15.55], [5.864, 1.45, 22.236], [9.364, 2.822, 23.707], [2.361, 8.074, 23.705], [5.863, 0.014, 23.762], [2.364, 0.016, 23.763], [4.113, 0.335, 21.944], [7.613, 2.857, 21.752], [0.505, 0.478, 16.694], [3.806, 0.97, 15.874], [7.795, 1.002, 18.956], [6.983, 4.659, 16.948], [4.04, 6.756, 19.355], [3.171, 5.264, 18.369], [5.544, 1.356, 15.006], [0.613, 9.363, 23.334], [7.614, 9.362, 23.332], [9.364, 0.012, 23.764], [7.856, 5.683, 15.333], [6.077, 1.719, 19.915], [9.414, 8.288, 18.144], [6.818, 2.446, 13.914], [9.385, 6.893, 20.178], [7.614, 0.333, 21.945], [0.518, 7.934, 19.628], [1.664, 5.303, 16.924], [9.363, 8.071, 23.702], [0.569, 1.274, 18.757], [7.259, 9.627, 19.275], [7.615, 4.116, 23.332], [1.433, 3.482, 17.913], [9.363, 5.265, 23.761], [10.182, 8.443, 15.481], [0.614, 4.114, 23.339], [2.199, 1.72, 19.877], [5.862, 2.825, 23.704], [1.062, 9.712, 18.83], [0.614, 0.331, 21.944], [0.616, 5.58, 21.945], [2.362, 2.824, 23.709], [9.366, 6.699, 22.232], [4.105, 8.11, 21.75], [10.262, 5.433, 16.163], [4.113, 5.584, 21.944], [7.865, 0.483, 16.986], [6.991, 3.035, 18.256], [9.576, 3.201, 11.85], [7.301, 8.292, 16.057], [3.762, 2.102, 17.404], [7.915, 3.2, 15.509], [5.421, 3.873, 14.199], [1.79, 3.094, 13.814], [2.149, 6.859, 13.017], [8.86, 7.262, 16.472], [2.556, 1.432, 14.397], [2.764, 6.668, 14.262], [1.022, 8.917, 16.763], [9.355, 4.559, 14.595], [5.503, 9.258, 14.159], [7.742, 8.58, 12.897], [0.04, 2.912, 14.97], [8.518, 3.482, 12.714], [5.149, 10.059, 16.897], [4.14, 9.168, 17.136], [9.466, 2.226, 17.836], [3.002, 9.569, 16.404], [4.149, 8.14, 17.983], [6.016, 2.934, 19.257]]}, "structure_after_r2SCAN": {"cell_angstrom": [10.5, 10.5, 29.0], "elements": "O O O O Si O O Si Si Si O O Si O O O O Si Si O O O O O Si Si O Si O O O O O Si Si Si O Si Si Si Si O O O O O O Si O O O O O O O O O O Si Si Si O O Si O O Si O O O Si O O O Hf O O Hf O O O Hf O O Hf O Hf Hf O O O O Hf Hf Hf O O O Hf Hf O O O O O O O Hf Hf Hf Hf O O Hf Hf O O O O Hf O O Hf Hf O Hf O Hf O O O Hf O O O O O O Hf O O O O O B O O O O Zr O Zr O B Zr Zr O O O O O B O O O B", "tags": "0100101111100111011011101001101010000000011100100110101000010000011011102121121212222122211211122112222222111111122211111211211212121212222212111111111111111111111111", "positions_angstrom": [[6.782, 2.084, 7.474], [8.816, 5.831, 10.187], [2.41, 1.189, 8.271], [6.141, 0.869, 5.234], [0.845, 6.348, 12.239], [6.708, 7.78, 6.503], [5.263, 7.758, 12.047], [10.458, 0.763, 11.457], [10.211, 5.138, 9.798], [6.131, 8.944, 12.746], [3.196, 3.787, 12.434], [4.824, 8.987, 5.355], [7.979, 6.825, 6.921], [5.434, 2.386, 11.957], [4.46, 6.278, 9.794], [0.849, 5.989, 10.638], [10.348, 5.186, 8.156], [2.515, 0.365, 9.689], [8.28, 7.288, 9.792], [9.706, 1.882, 7.877], [1.405, 0.767, 10.778], [0.571, 4.972, 13.081], [6.74, 7.196, 10.15], [5.014, 4.557, 7.671], [5.328, 0.982, 11.048], [10.426, 5.354, 6.541], [1.465, 5.712, 6.089], [4.467, 5.0, 14.934], [2.235, 9.332, 9.248], [2.702, 5.34, 8.367], [10.047, 3.701, 10.572], [10.083, 3.88, 5.984], [10.401, 2.156, 12.31], [9.359, 0.531, 8.711], [7.016, 2.098, 5.861], [4.957, 0.007, 5.962], [5.346, 5.989, 5.413], [6.513, 0.741, 8.331], [1.21, 9.049, 7.995], [5.143, 7.518, 6.022], [9.977, 2.309, 6.33], [9.051, 8.465, 10.571], [10.119, 9.971, 12.37], [4.096, 6.263, 13.987], [9.336, 6.486, 6.045], [7.905, 10.429, 8.35], [3.869, 0.6, 10.52], [2.366, 6.455, 7.24], [0.948, 1.643, 5.995], [6.039, 10.302, 11.827], [6.204, 1.32, 9.769], [7.331, 5.355, 7.11], [10.043, 7.274, 12.654], [8.602, 1.874, 5.521], [4.17, 3.668, 10.027], [1.222, 7.476, 7.785], [6.362, 3.542, 5.461], [3.753, 7.246, 6.886], [2.174, 0.802, 6.675], [5.509, 6.575, 10.984], [5.979, 4.816, 6.391], [10.334, 9.829, 8.27], [5.356, 10.391, 7.56], [4.13, 4.898, 8.988], [1.809, 9.721, 6.647], [2.143, 6.776, 15.182], [4.568, 3.816, 11.622], [3.577, 0.885, 5.855], [9.358, 0.88, 10.281], [5.605, 5.089, 11.684], [9.233, 8.615, 12.182], [8.545, 7.534, 8.24], [7.689, 6.064, 21.732], [5.128, 4.545, 19.238], [2.438, 7.183, 22.029], [2.421, 7.38, 19.924], [1.141, 7.382, 17.595], [9.44, 1.932, 22.03], [5.22, 5.404, 16.306], [7.687, 8.59, 21.54], [7.777, 6.624, 17.789], [4.188, 4.6, 23.129], [4.179, 3.343, 21.546], [5.938, 8.556, 23.492], [2.437, 1.934, 22.03], [9.537, 1.508, 19.873], [5.94, 7.182, 22.024], [4.187, 9.849, 23.127], [2.44, 5.749, 23.558], [2.98, 4.287, 15.272], [8.073, 1.063, 14.324], [0.685, 8.59, 21.542], [7.728, 8.25, 19.366], [9.332, 1.893, 15.955], [3.306, 3.454, 18.826], [5.941, 5.748, 23.552], [0.686, 3.34, 21.548], [6.026, 7.304, 19.857], [6.821, 10.277, 15.511], [5.939, 1.932, 22.028], [9.439, 3.304, 23.5], [2.435, 8.556, 23.498], [5.938, 0.496, 23.555], [2.439, 0.498, 23.556], [4.187, 0.817, 21.736], [7.687, 3.34, 21.544], [0.488, 0.923, 16.606], [3.909, 1.129, 15.884], [7.803, 1.538, 18.862], [7.097, 5.123, 16.739], [4.19, 6.8, 19.244], [3.116, 5.464, 18.189], [5.565, 1.516, 14.874], [0.688, 9.845, 23.127], [7.689, 9.844, 23.125], [9.439, 0.495, 23.557], [7.979, 6.07, 15.093], [6.024, 2.316, 19.72], [9.628, 8.837, 17.874], [6.86, 2.63, 13.837], [9.47, 7.409, 19.948], [7.689, 0.815, 21.738], [0.68, 8.328, 19.461], [1.666, 5.593, 16.797], [9.437, 8.553, 23.495], [0.625, 1.751, 18.673], [7.367, 10.126, 19.104], [7.69, 4.598, 23.125], [1.496, 3.609, 17.838], [9.437, 5.747, 23.554], [10.379, 8.693, 15.265], [0.689, 4.597, 23.131], [2.304, 2.053, 19.787], [5.937, 3.308, 23.496], [1.155, 10.154, 18.765], [0.689, 0.814, 21.737], [0.69, 6.062, 21.738], [2.437, 3.307, 23.502], [9.44, 7.181, 22.025], [4.18, 8.592, 21.542], [10.238, 5.581, 16.068], [4.187, 6.066, 21.737], [7.73, 0.993, 16.886], [7.068, 3.646, 18.166], [9.622, 3.235, 11.803], [7.616, 8.624, 15.926], [3.965, 2.37, 17.327], [7.947, 3.543, 15.353], [5.48, 4.046, 14.121], [1.875, 3.216, 13.878], [2.215, 7.006, 12.767], [9.147, 7.525, 16.359], [2.582, 1.528, 14.444], [2.804, 6.731, 14.014], [0.927, 9.449, 16.701], [9.388, 4.844, 14.39], [5.574, 9.342, 14.163], [7.751, 8.616, 12.821], [0.066, 3.178, 14.863], [8.566, 3.633, 12.598], [5.191, 10.149, 16.798], [4.172, 9.241, 17.046], [9.43, 2.651, 17.728], [2.998, 9.754, 16.442], [4.252, 8.122, 17.757], [6.075, 3.572, 19.132]]}, "run_times": ["melt and quench of 2 cells with the learned potential PET-MAD, 64 runs (166 atoms): 2,030 to 6,661 s each on 4 vCPUs (AMD EPYC, Intel Xeon).", "r²SCAN relaxation, 127 runs (166 atoms): 93 to 760 s each on 16 vCPUs (AMD EPYC, Intel Xeon).", "HSE06 single point, 4 runs (166 atoms): 392 to 608 s each on 16 vCPUs (AMD EPYC)."]}